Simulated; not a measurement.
{"material": "amorphous SiO₂/largely crystalline HfO₂ with an oxide layer of 75% B and 25% Sm", "family": "dipole layers between amorphous silica and largely crystalline hafnia", "design": {"dopant": "Sm", "codopant": "B", "share": 75}, "added_cations_1e14_per_cm2": {"B": 5.44, "Sm": 1.81}, "method": "Learned potentials made this structure. NEP89 quenched the two films, and PET-MAD relaxed them, and then, with every mass set to 25 u, melted the middle of the stack at 5000 K, held it at 3200 K for 4.5 ps, cooled it to 1400 K in 9 ps and then to 100 K, and relaxed it. r²SCAN in our DFT code at 500 eV (PAW, Γ point, dipole correction) then relaxed it for up to 12 steps, towards 0.12 eV/Å. Atoms tagged 0 stayed where the potentials put them, and those tagged 2 moved as one body. The undoped stacks' and crystalline oxides' values were calculated beforehand in our DFT code, with the same PAW files. A threshold shift is the vacuum step of a blank, which is the same stack with a layer of HfO₂, less this stack's. The learned potential is poor for open 4f shells, so it melted Y in place of Sm, and only the DFT relaxation tells the two apart. There Sm is trivalent, with its 4f electrons held in the core, so their levels are left out of the gap.", "check_against_measurements": "This method missed its check: for six elements, differences between mean shifts were 0.32 V off, where 0.25 was allowed and predicting no change gives 0.44. That supports a large change's direction, and not its size. The other quantities are unchecked. No measured shift was compared for B. No measured shift was compared for Sm.", "limits": "There is no silicon channel, gate metal or fixed charge, and the layer was put at the interface by hand. The potentials have no explicit long-range electrostatics. PET-MAD's energies favour large dipoles more than r²SCAN's do, so it probably exaggerates differences between layers. The slab's free faces can set its gap. The melt's height is fixed by an assumed volume for each oxide, which the added thickness mostly repeats.", "note": "This is one small glass. Its step scatters from glass to glass by 0.6 to 1.2 V, depending on the layer, so only the mean of many is a prediction. A state's shares are as our DFT code divides it among the atoms, and another division would give other shares.", "caution": "Some of these results are doubtful; see the notes after them.", "zero_of_the_shifts": "The blank only adds HfO₂ to HfO₂, which should shift nothing, yet its vacuum step lies 0.26 ± 0.05 V from that of the stack with no layer, for an unknown cause. So the zero of these shifts is unsure by about that much, and those from the blank were mostly more negative than the measured ones. This layer's mean shift is negative from the blank and positive from the stack with no layer, so the calculation doesn't show which way it moves a threshold.", "threshold_shift_of_all_cells_V": {"mean": -0.208, "standard_error": 0.078, "cells": 127, "mean_from_the_stack_with_no_layer": 0.052}, "r2SCAN": {"vacuum_step_hafnia_less_silica_eV": -1.717, "slab_gap_eV": 3.699, "highest_filled_state_shares": {"O": 0.93, "Si": 0.02, "Hf": 0.01, "B": 0.02, "Sm": 0.02}, "lowest_empty_state_shares": {"O": 0.4, "Si": 0.0, "Hf": 0.6, "B": 0.0, "Sm": 0.0}, "threshold_shift_V": 0.351, "largest_force_left_eV_per_angstrom": 0.4, "dopants": {"B": {"effective_coordination_number": 2.91, "oxygen_bond_angstrom": 1.363, "share_of_its_oxygens_on_Si": 0.38, "share_of_its_oxygens_on_Hf": 0.31}, "Sm": {"effective_coordination_number": 4.5, "oxygen_bond_angstrom": 2.257, "share_of_its_oxygens_on_Si": 0.7, "share_of_its_oxygens_on_Hf": 0.0}}, "Si_O_Si_bridges": 42, "oxygens_on_one_Si": 12, "O_O_bonds": 0}, "structure_from_the_learned_potentials": {"cell_angstrom": [10.5, 10.5, 29.0], "elements": "O O O O O Si Si O Si Si Si Si O O O O O O Si O O O Si O Si Si O Si Si O O O O O O Si O O O O Si O O O O Si Si Si O O O Si Si Si O O O O O O O Si O O O Si O O Si Si O O Hf O O O Hf Hf O O O O Hf O O Hf O O Hf O Hf O O O Hf O O O O O Hf Hf O O O O O O O Hf O O O O O O O Hf Hf Hf Hf O O O O O Hf O O Hf Hf O O Hf Hf O O Hf Hf O Hf Hf O O O O O O B O B O O Sm B B O B O O Sm O B O", "tags": "00011101110100101100001110110011101000110001010010101100001001111000111112211211212111211122221112222112222221121112112221112222221211211211122111111111111111111111", "positions_angstrom": [[0.65, 7.372, 8.719], [7.923, 1.244, 8.948], [8.606, 9.774, 5.935], [9.63, 7.235, 13.376], [2.851, 9.827, 11.071], [7.521, 6.93, 10.138], [7.054, 9.508, 6.378], [6.6, 7.931, 10.935], [7.733, 2.853, 9.274], [4.924, 2.961, 10.721], [3.577, 5.791, 7.31], [2.098, 9.328, 14.859], [9.646, 9.429, 8.243], [1.666, 3.479, 5.383], [9.022, 7.617, 10.261], [0.365, 2.667, 7.481], [9.709, 4.879, 12.27], [1.696, 3.678, 10.078], [6.63, 6.561, 7.113], [2.725, 1.775, 7.004], [2.504, 6.864, 6.711], [7.392, 6.573, 8.558], [2.05, 2.541, 11.178], [1.088, 1.242, 11.368], [8.161, 3.779, 14.616], [6.426, 0.661, 8.685], [5.687, 0.431, 10.096], [8.272, 4.34, 11.745], [10.016, 9.482, 6.674], [9.395, 3.806, 5.61], [8.558, 3.191, 10.624], [7.518, 5.516, 10.949], [2.843, 9.18, 13.402], [0.58, 0.2, 6.492], [7.274, 0.165, 12.324], [1.262, 1.297, 7.494], [8.175, 3.65, 7.923], [7.003, 2.709, 5.684], [6.134, 3.142, 9.618], [4.256, 4.442, 10.748], [0.353, 3.848, 6.334], [1.536, 0.612, 8.923], [5.041, 6.431, 7.402], [3.525, 2.05, 10.656], [3.737, 4.37, 6.564], [2.149, 4.875, 12.946], [5.783, 1.675, 5.993], [3.136, 2.977, 5.999], [6.733, 7.529, 14.319], [4.432, 2.27, 5.266], [2.912, 8.743, 16.168], [7.929, 3.869, 6.337], [2.77, 4.912, 10.233], [1.513, 10.454, 10.422], [6.676, 9.743, 7.95], [6.801, 7.912, 6.208], [5.627, 1.62, 7.628], [6.175, 0.134, 5.551], [3.515, 4.939, 13.776], [0.434, 5.36, 6.951], [0.163, 8.031, 6.258], [10.131, 8.417, 9.422], [0.388, 9.321, 10.513], [7.495, 3.88, 13.1], [2.226, 5.732, 11.543], [0.928, 6.899, 7.164], [2.892, 5.455, 8.741], [7.207, 5.324, 6.226], [5.878, 0.616, 11.733], [9.949, 5.665, 13.671], [9.616, 0.869, 17.758], [1.019, 5.443, 13.955], [10.482, 2.677, 18.454], [1.559, 0.226, 21.721], [10.304, 8.332, 23.731], [8.65, 3.463, 18.161], [6.99, 7.868, 18.322], [3.307, 1.643, 22.204], [1.559, 6.628, 17.964], [4.91, 1.928, 18.04], [6.808, 0.273, 23.676], [0.787, 8.298, 14.721], [10.305, 6.892, 22.208], [6.638, 4.167, 19.47], [3.301, 3.642, 15.802], [8.466, 5.041, 19.621], [5.055, 8.006, 21.917], [6.49, 9.583, 19.285], [1.785, 0.252, 19.571], [6.486, 6.306, 16.439], [5.056, 9.479, 23.306], [8.567, 5.478, 21.722], [3.306, 0.274, 23.677], [8.553, 8.004, 21.92], [3.194, 3.069, 17.682], [3.328, 1.449, 20.175], [9.387, 2.767, 14.61], [6.802, 8.332, 23.734], [5.056, 2.758, 21.914], [6.807, 5.522, 23.676], [5.056, 4.229, 23.305], [1.617, 5.286, 19.573], [6.84, 6.611, 20.066], [10.309, 5.523, 23.681], [3.306, 5.524, 23.679], [3.307, 8.334, 23.732], [8.567, 0.226, 21.722], [1.558, 5.476, 21.722], [10.308, 0.272, 23.679], [10.288, 7.62, 18.375], [8.633, 6.416, 18.132], [8.556, 2.755, 21.919], [3.206, 6.667, 20.066], [3.588, 9.69, 19.073], [7.4, 1.006, 17.49], [1.555, 8.004, 21.921], [1.802, 1.57, 18.06], [3.062, 8.057, 17.999], [3.304, 6.894, 22.206], [6.804, 6.893, 22.208], [1.556, 9.479, 23.307], [4.944, 7.227, 18.296], [6.85, 1.509, 20.081], [10.352, 4.106, 19.93], [5.061, 0.23, 21.721], [10.308, 3.082, 23.729], [8.556, 9.478, 23.306], [6.804, 3.083, 23.73], [1.559, 2.755, 21.917], [1.558, 4.228, 23.306], [8.356, 0.292, 19.409], [3.308, 3.082, 23.731], [8.838, 8.921, 18.88], [5.012, 5.545, 19.56], [6.805, 1.645, 22.206], [10.424, 6.692, 20.069], [7.052, 3.47, 15.774], [8.56, 4.228, 23.306], [5.078, 0.528, 19.566], [10.349, 1.257, 20.037], [6.706, 2.995, 17.659], [10.308, 1.642, 22.205], [5.057, 5.479, 21.72], [3.406, 4.207, 19.386], [7.115, 8.508, 16.476], [1.559, 0.322, 15.011], [1.354, 4.032, 17.892], [8.908, 5.248, 14.834], [5.328, 5.604, 16.542], [4.277, 5.838, 15.729], [6.767, 7.486, 15.621], [8.794, 0.229, 15.588], [1.181, 9.078, 18.65], [10.219, 0.923, 14.105], [3.459, 9.754, 12.321], [3.662, 4.758, 15.11], [5.189, 4.61, 17.522], [10.308, 8.384, 13.77], [4.719, 10.237, 12.476], [9.793, 9.481, 13.196], [7.648, 8.608, 12.71], [1.929, 3.283, 12.617], [8.594, 0.69, 16.782], [5.631, 2.228, 11.979]]}, "structure_after_r2SCAN": {"cell_angstrom": [10.5, 10.5, 29.0], "elements": "O O O O O Si Si O Si Si Si Si O O O O O O Si O O O Si O Si Si O Si Si O O O O O O Si O O O O Si O O O O Si Si Si O O O Si Si Si O O O O O O O Si O O O Si O O Si Si O O Hf O O O Hf Hf O O O O Hf O O Hf O O Hf O Hf O O O Hf O O O O O Hf Hf O O O O O O O Hf O O O O O O O Hf Hf Hf Hf O O O O O Hf O O Hf Hf O O Hf Hf O O Hf Hf O Hf Hf O O O O O O B O B O O Sm B B O B O O Sm O B O", "tags": "00011101110100101100001110110011101000110001010010101100001001111000111112211211212111211122221112222112222221121112112221112222221211211211122111111111111111111111", "positions_angstrom": [[0.65, 7.372, 8.719], [7.923, 1.244, 8.948], [8.606, 9.774, 5.935], [10.267, 7.63, 13.258], [2.925, 9.849, 10.974], [7.512, 6.946, 10.133], [7.054, 9.508, 6.378], [6.637, 8.024, 10.86], [7.814, 2.863, 9.282], [5.011, 3.022, 10.721], [3.577, 5.791, 7.31], [2.445, 9.663, 14.78], [9.646, 9.429, 8.243], [1.666, 3.479, 5.383], [9.04, 7.65, 10.266], [0.365, 2.667, 7.481], [9.973, 5.278, 12.048], [1.752, 3.67, 10.084], [6.63, 6.561, 7.113], [2.725, 1.775, 7.004], [2.504, 6.864, 6.711], [7.392, 6.573, 8.558], [2.164, 2.561, 11.175], [1.195, 1.267, 11.386], [8.68, 4.128, 14.638], [6.426, 0.661, 8.685], [5.68, 0.503, 10.095], [8.59, 4.478, 11.664], [10.016, 9.482, 6.674], [9.395, 3.806, 5.61], [8.774, 3.321, 10.519], [7.583, 5.563, 11.011], [2.877, 9.185, 13.266], [0.58, 0.2, 6.492], [7.374, 0.347, 12.187], [1.262, 1.297, 7.494], [8.175, 3.65, 7.923], [7.003, 2.709, 5.684], [6.24, 3.185, 9.654], [4.313, 4.481, 10.691], [0.353, 3.848, 6.334], [1.536, 0.612, 8.923], [5.041, 6.431, 7.402], [3.623, 2.084, 10.656], [3.737, 4.37, 6.564], [2.356, 4.95, 12.884], [5.783, 1.675, 5.993], [3.136, 2.977, 5.999], [7.276, 7.846, 14.019], [4.432, 2.27, 5.266], [3.45, 9.209, 15.958], [7.929, 3.869, 6.337], [2.814, 4.921, 10.209], [1.552, 10.465, 10.414], [6.676, 9.743, 7.95], [6.801, 7.912, 6.208], [5.627, 1.62, 7.628], [6.175, 0.134, 5.551], [3.839, 5.052, 13.437], [0.434, 5.36, 6.951], [0.163, 8.031, 6.258], [10.156, 8.43, 9.411], [0.395, 9.353, 10.51], [8.18, 3.767, 13.083], [2.274, 5.778, 11.472], [0.928, 6.899, 7.164], [2.892, 5.455, 8.741], [7.207, 5.324, 6.226], [5.915, 0.713, 11.726], [10.308, 6.029, 13.464], [10.19, 1.557, 17.372], [1.294, 5.566, 13.917], [11.01, 3.41, 17.972], [2.124, 1.011, 21.332], [10.868, 9.117, 23.342], [9.167, 4.201, 17.866], [7.578, 8.603, 17.982], [3.871, 2.428, 21.816], [2.112, 7.306, 17.617], [5.456, 2.526, 17.739], [7.372, 1.058, 23.287], [1.016, 8.761, 15.01], [10.869, 7.676, 21.819], [7.197, 4.945, 19.202], [3.89, 3.987, 15.552], [9.074, 5.817, 19.244], [5.619, 8.791, 21.529], [7.085, 10.289, 19.002], [2.317, 0.988, 19.203], [7.026, 6.807, 16.202], [5.62, 10.264, 22.917], [9.131, 6.263, 21.333], [3.87, 1.059, 23.288], [9.117, 8.789, 21.531], [3.772, 3.705, 17.478], [3.871, 2.217, 19.781], [10.001, 3.313, 15.06], [7.366, 9.117, 23.345], [5.62, 3.542, 21.525], [7.372, 6.307, 23.288], [5.62, 5.014, 22.916], [2.14, 6.0, 19.206], [7.435, 7.369, 19.693], [10.873, 6.308, 23.292], [3.87, 6.309, 23.29], [3.871, 9.119, 23.343], [9.131, 1.011, 21.333], [2.122, 6.261, 21.333], [10.872, 1.057, 23.29], [10.869, 8.353, 17.874], [9.215, 7.148, 17.724], [9.121, 3.54, 21.53], [3.743, 7.457, 19.689], [4.124, 10.412, 18.772], [7.968, 1.646, 17.225], [2.12, 8.789, 21.532], [2.324, 2.246, 17.681], [3.633, 8.709, 17.848], [3.869, 7.679, 21.818], [7.368, 7.678, 21.819], [2.121, 10.264, 22.918], [5.532, 7.951, 17.978], [7.415, 2.286, 19.665], [10.922, 4.825, 19.528], [5.625, 1.015, 21.332], [10.872, 3.867, 23.34], [9.121, 10.263, 22.918], [7.369, 3.868, 23.341], [2.123, 3.54, 21.528], [2.123, 5.013, 22.917], [8.961, 1.005, 19.053], [3.873, 3.867, 23.342], [9.415, 9.657, 18.437], [5.581, 6.27, 19.186], [7.37, 2.43, 21.817], [10.936, 7.43, 19.649], [7.44, 3.997, 15.658], [9.124, 5.013, 22.917], [5.635, 1.179, 19.234], [10.894, 2.031, 19.646], [7.218, 3.592, 17.577], [10.872, 2.426, 21.816], [5.622, 6.264, 21.331], [3.952, 4.969, 19.134], [7.579, 9.032, 16.082], [2.07, 0.71, 14.766], [1.959, 4.73, 17.535], [9.183, 5.695, 14.556], [6.008, 5.923, 16.094], [5.237, 5.892, 15.008], [7.289, 7.922, 15.323], [9.22, 0.76, 15.302], [1.732, 9.758, 18.388], [10.763, 1.525, 13.9], [3.537, 9.788, 12.225], [4.32, 4.937, 14.697], [5.641, 5.194, 17.24], [10.7, 8.809, 13.866], [4.749, 10.343, 12.456], [10.244, 9.901, 13.264], [8.167, 8.87, 12.355], [2.017, 3.334, 12.623], [9.123, 1.332, 16.458], [5.683, 2.329, 12.012]]}, "notes_on_the_results": {"known_limit": "Where our DFT code holds a lanthanide's 4f shell in the core, it uses pslibrary's PAW files with an added f projector. That projector was set by agreement with VASP, so a repeat in VASP isn't wholly independent. "}, "run_times": ["melt and quench of 2 cells with the learned potential PET-MAD, 64 runs (164 atoms): 2,184 to 7,458 s each on 4 vCPUs (AMD EPYC, Intel Xeon).", "r²SCAN relaxation in our DFT code, 128 runs (164 atoms): 127 to 865 s each on 16 vCPUs (AMD EPYC, Intel Xeon).", "HSE06 single point in our DFT code, 4 runs (164 atoms): 640 to 742 s each on 16 vCPUs (AMD EPYC, Intel Xeon)."]}